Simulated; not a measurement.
{"series": "The ions of B(iPr)X2, in the gas", "what_changes": "the ligand X", "about": "These values are gathered from the members' own records, and the series may have further members that aren't given here. A pair of members is compared in the methods that have both. The methods disagree on it if two put it in opposite orders, each by more than any stated margin, and it's otherwise too close to tell if one is within that margin. Signs are counted likewise. A percentage is null where the mean size is within the margin. Agreement between methods doesn't show that they're right.", "quantities": [{"quantity": "the vertical ionisation energy, in eV", "methods_and_checks": ["Single points in PySCF, in a triple-zeta basis with diffuse functions (quadruple zeta for CCSD(T)), on ωB97X-D3(BJ) structures, with a shared spin–orbit shift and, unless the value is vertical, zero-point energy. A member may never have been made. The check that follows covers only the members that are marked as within it. On 58 measured vertical ionisation energies of main-group molecules (all closed-shell, and mostly halides, hydrides and organics), ωB97M-V is off by a mean of 0.14 eV (1.3%), which passes the limit of 3% that was set beforehand, as do its trends."], "members": [{"member": "BH2(iPr) (X = H)", "note": "It's within the check.", "ωB97M-V": 10.72, "PBE0-D3(BJ)": 10.48, "r²SCAN-D4": 10.31, "B2GP-PLYP-D3(BJ)": 10.73, "CCSD(T)": 10.89}, {"member": "BMe2(iPr) (X = Me)", "note": "It's within the check.", "ωB97M-V": 9.95, "PBE0-D3(BJ)": 9.68, "r²SCAN-D4": 9.47, "B2GP-PLYP-D3(BJ)": 9.93, "CCSD(T)": 10.1}, {"member": "B(iPr)Cl2 (X = Cl)", "note": "It's within the check.", "ωB97M-V": 10.82, "PBE0-D3(BJ)": 10.5, "r²SCAN-D4": 10.24, "B2GP-PLYP-D3(BJ)": 10.77, "CCSD(T)": 10.98}], "agreement": {"margin": 0.05, "all methods": {"on_each_member's_sign": {"agree": 3, "disagree": 0}, "on_each_pair's_order": {"agree": 2, "disagree": 1}}, "PBE0-D3(BJ) against ωB97M-V": {"on_each_member's_sign": {"agree": 3, "disagree": 0}, "on_each_pair's_order": {"agree": 2, "disagree": 0, "too_close_to_tell": 1}, "mean_difference": -0.277, "mean_absolute_difference_as_percent_of_the_mean_size": 2.6, "mean_absolute_difference_in_changes_between_members_as_percent_of_their_mean_size": 9.2}, "r²SCAN-D4 against ωB97M-V": {"on_each_member's_sign": {"agree": 3, "disagree": 0}, "on_each_pair's_order": {"agree": 2, "disagree": 1}, "mean_difference": -0.49, "mean_absolute_difference_as_percent_of_the_mean_size": 4.7, "mean_absolute_difference_in_changes_between_members_as_percent_of_their_mean_size": 19.5}, "B2GP-PLYP-D3(BJ) against ωB97M-V": {"on_each_member's_sign": {"agree": 3, "disagree": 0}, "on_each_pair's_order": {"agree": 2, "disagree": 0, "too_close_to_tell": 1}, "mean_difference": -0.02, "mean_absolute_difference_as_percent_of_the_mean_size": 0.3, "mean_absolute_difference_in_changes_between_members_as_percent_of_their_mean_size": 6.9}, "CCSD(T) against ωB97M-V": {"on_each_member's_sign": {"agree": 3, "disagree": 0}, "on_each_pair's_order": {"agree": 3, "disagree": 0}, "mean_difference": 0.16, "mean_absolute_difference_as_percent_of_the_mean_size": 1.5, "mean_absolute_difference_in_changes_between_members_as_percent_of_their_mean_size": 2.3}}}, {"quantity": "the adiabatic ionisation energy, in eV", "methods_and_checks": ["Single points in PySCF, in a triple-zeta basis with diffuse functions (quadruple zeta for CCSD(T)), on ωB97X-D3(BJ) structures, with a shared spin–orbit shift and, unless the value is vertical, zero-point energy. A member may never have been made. Each ion has the lowest form that any start reached. Other isomers weren't searched for, and may lie lower. The check that follows covers only the members that are marked as within it. On 34 measured adiabatic ionisation energies of main-group molecules (mostly small hydrides, halides and alkyls, and none of Ga, In, Sn or Zn), ωB97M-V is off by a mean of 0.16 eV (1.6%), which passes the limit of 3% that was set beforehand, as do its trends."], "members": [{"member": "BH2(iPr) (X = H)", "note": "It's within the check.", "ωB97M-V": 9.51, "PBE0-D3(BJ)": 9.27, "r²SCAN-D4": 9.17, "B2GP-PLYP-D3(BJ)": 9.53, "CCSD(T)": 9.62}, {"member": "BMe2(iPr) (X = Me)", "note": "It's within the check.", "ωB97M-V": 8.9, "PBE0-D3(BJ)": 8.71, "r²SCAN-D4": 8.55, "B2GP-PLYP-D3(BJ)": 8.89, "CCSD(T)": 9.04}, {"member": "B(iPr)Cl2 (X = Cl)", "note": "It's within the check.", "ωB97M-V": 9.88, "PBE0-D3(BJ)": 9.67, "r²SCAN-D4": 9.5, "B2GP-PLYP-D3(BJ)": 9.85, "CCSD(T)": 10.01}], "agreement": {"margin": 0.05, "all methods": {"on_each_member's_sign": {"agree": 3, "disagree": 0}, "on_each_pair's_order": {"agree": 3, "disagree": 0}}, "PBE0-D3(BJ) against ωB97M-V": {"on_each_member's_sign": {"agree": 3, "disagree": 0}, "on_each_pair's_order": {"agree": 3, "disagree": 0}, "mean_difference": -0.213, "mean_absolute_difference_as_percent_of_the_mean_size": 2.3, "mean_absolute_difference_in_changes_between_members_as_percent_of_their_mean_size": 5.1}, "r²SCAN-D4 against ωB97M-V": {"on_each_member's_sign": {"agree": 3, "disagree": 0}, "on_each_pair's_order": {"agree": 3, "disagree": 0}, "mean_difference": -0.357, "mean_absolute_difference_as_percent_of_the_mean_size": 3.8, "mean_absolute_difference_in_changes_between_members_as_percent_of_their_mean_size": 4.1}, "B2GP-PLYP-D3(BJ) against ωB97M-V": {"on_each_member's_sign": {"agree": 3, "disagree": 0}, "on_each_pair's_order": {"agree": 3, "disagree": 0}, "mean_difference": -0.00667, "mean_absolute_difference_as_percent_of_the_mean_size": 0.2, "mean_absolute_difference_in_changes_between_members_as_percent_of_their_mean_size": 5.1}, "CCSD(T) against ωB97M-V": {"on_each_member's_sign": {"agree": 3, "disagree": 0}, "on_each_pair's_order": {"agree": 3, "disagree": 0}, "mean_difference": 0.127, "mean_absolute_difference_as_percent_of_the_mean_size": 1.3, "mean_absolute_difference_in_changes_between_members_as_percent_of_their_mean_size": 3.1}}}, {"quantity": "the peak of the total cross section for ionisation by electrons, in Å²", "methods_and_checks": ["The binary-encounter-Bethe (BEB) model, on PySCF's Hartree–Fock orbitals with its threshold moved to DFT's ionisation energy, or on G₀W₀'s levels from ωB97X-D3(BJ). Both have core potentials beyond Ne. On 13 measured peak cross sections of main-group molecules (etchants, CO2 and halides of Si, Ga, Ge and Sn), BEB on Hartree–Fock's levels is off by a mean of 1.54 Å² (20.6%), and it misses the limits that were set beforehand (20% in values, 50% in their differences, and 85% of those with the right sign). On those 13, BEB on G₀W₀'s levels is off by 22.7%, and misses the limits too. On 7 more (alcohols, oxides of nitrogen and C2H2), which are too few to judge, the two are off by 12.5% and 20.6%, or 16.1% and 19.5% with a rough value for SiMe4."], "members": [{"member": "BH2(iPr) (X = H)", "BEB on Hartree–Fock's levels": 10.8, "BEB on G₀W₀'s levels": 11.7}, {"member": "BMe2(iPr) (X = Me)", "BEB on Hartree–Fock's levels": 16.0, "BEB on G₀W₀'s levels": 17.6}, {"member": "B(iPr)Cl2 (X = Cl)", "BEB on Hartree–Fock's levels": 15.5, "BEB on G₀W₀'s levels": 17.2}], "agreement": {"BEB on G₀W₀'s levels against BEB on Hartree–Fock's levels": {"on_each_member's_sign": {"agree": 3, "disagree": 0}, "on_each_pair's_order": {"agree": 3, "disagree": 0}, "mean_difference": 1.4, "mean_absolute_difference_as_percent_of_the_mean_size": 9.9, "mean_absolute_difference_in_changes_between_members_as_percent_of_their_mean_size": 15.4}}}, {"quantity": "the mean static electronic polarisability, in Å³", "methods_and_checks": ["ωB97M-V without its VV10 term, in PySCF, with all electrons in x2c-TZVPPall and diffuse functions. The polarisability is the electronic part alone, from the dipole in small static fields. The check that follows covers only the members that are marked as within it. On 16 measured polarisabilities (of hydrides, halides, three metallocenes and OsO4), ωB97M-V is off by a mean of 0.31 Å³ (3.6%), which passes the limit of 6% that was set beforehand, as do its trends."], "members": [{"member": "BH2(iPr) (X = H)", "ωB97M-V": 8.11}, {"member": "BMe2(iPr) (X = Me)", "ωB97M-V": 11.6}, {"member": "B(iPr)Cl2 (X = Cl)", "ωB97M-V": 11.8}]}]}